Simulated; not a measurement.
{"formula": "RbBiCr2O8", "space_group": "Pnna", "property": "spin–orbit splittings at the band edges", "method": {"name": "r²SCAN with spin–orbit coupling", "program": "dft", "known_error": "In our tests on 11 semiconductors with no atom heavier than tellurium, r²SCAN's split-off energies were typically 5% under the measured ones (in Carrier and Wei, arXiv:cond-mat/0403409), while its gaps are usually too narrow, and its spin splittings have had only one test against measurement (Sakano et al., arXiv:1205.3005)."}, "notes": ["The bands, and so the gap, were made self-consistent with spin–orbit coupling, with no atom moved.", "The crystal has an inversion, which with time reversal keeps every level twofold, so no band's spins are split.", "The remaining notes are on the crystal's structure and ground state.", "With spin–orbit coupling a gap in r²SCAN is usually too narrow, so it needn't be nearer the real one than the gap without."], "caution": "Some of these results are doubtful; see the notes after them.", "values": {"r²SCAN_gap_without_the_coupling_eV": 2.52, "r²SCAN_gap_with_the_coupling_eV": 2.36, "valence_top_at": "Γ", "conduction_bottom_at": "Γ", "valence_spin_splitting_meV": 0, "valence_spin_splitting_coefficient_α_eV_Å": 0, "conduction_spin_splitting_meV": 0, "conduction_spin_splitting_coefficient_α_eV_Å": 0}, "structure": {"cell": {"a": 10.056, "b": 13.079, "c": 5.707}, "sites": [["Rb", "4d", 0.0797, 0.25, 0.25], ["Bi", "4c", 0.25, 0, 0.7067], ["Cr", "8e", 0.0846, 0.5849, 0.2668], ["O", "8e", 0.0752, 0.1138, 0.7919], ["O", "8e", 0.0993, 0.0324, 0.315], ["O", "8e", 0.1547, 0.6531, 0.0633], ["O", "8e", 0.1597, 0.6007, 0.5278]], "relaxed_in": "r²SCAN", "starting_structure": "a measured one from the Crystallography Open Database"}, "ground_state": {"method": "r²SCAN", "program": "dft", "energy_above_hull_meV_per_atom": 0, "magnetic_order": "none"}, "notes_on_the_results": {"notes": ["Without the coupling, the conduction edge at Γ has three levels within 98 meV. With it, the second pair of levels there lies 28 meV higher than the first, and the third 286 meV higher. The closest fit to one threefold level has a split-off energy of 259 meV, with the reverse of the coupling's sign in p orbitals. That doesn't count as a value, since without the coupling another level lies only 47 meV beyond them, and may be among those pairs.", "Without the coupling, the valence edge isn't a threefold level that lies clear of the other bands, so it gets no split-off energy.", "The remaining notes are on the crystal's structure and ground state.", "The ground state's band edges weren't searched for again with spin–orbit coupling, so its gap with that may be too wide.", "Without spin–orbit coupling, a wide gap in r²SCAN of an oxide of Bi is typically within about 10% of the measured edge of absorption."]}, "run_times": {"this_property": ["r²SCAN+SOC single point with band energies (48 atoms, 16 k-points, with a search for the band edges over many further k-points): 30 s on 16 vCPUs (AMD EPYC)."]}}